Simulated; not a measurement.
{"material": "amorphous SiO₂/largely crystalline HfO₂ with an oxide layer of 50% Al and 50% Sn", "family": "dipole layers between amorphous silica and largely crystalline hafnia", "design": {"dopant": "Al", "codopant": "Sn", "share": 50}, "added_cations_1e14_per_cm2": {"Al": 3.63, "Sn": 3.63}, "method": "Learned potentials made this structure. NEP89 quenched the two films, and PET-MAD relaxed them, and then, with every mass set to 25 u, melted the middle of the stack at 5000 K, held it at 3200 K for 4.5 ps, cooled it to 1400 K in 9 ps and then to 100 K, and relaxed it. r²SCAN at 500 eV (PAW, Γ point, dipole correction) then relaxed it for up to 12 steps, towards 0.12 eV/Å. Atoms tagged 0 stayed where the potentials put them, and those tagged 2 moved as one body. The undoped stacks' and crystalline oxides' values were calculated beforehand in the DFT code, with the same PAW files. A threshold shift is the vacuum step of a blank, which is the same stack with a layer of HfO₂, less this stack's.", "check_against_measurements": "This method missed its check: for six elements, differences between mean shifts were 0.32 V off, where 0.25 was allowed and predicting no change gives 0.44. That supports a large change's direction, and not its size. The other quantities are unchecked. Measured with Al alone, in other stacks: +40 mV for each 10¹⁴/cm² (Suarez-Segovia et al., IEEE Electron Device Letters), and +0.12 V for 0.56 nm of its oxide (Zheng et al., IEEE Transactions on Electron Devices, 2022). No measured shift was compared for Sn.", "limits": "There is no silicon channel, gate metal or fixed charge, and the layer was put at the interface by hand. The potentials have no explicit long-range electrostatics. PET-MAD's energies favour large dipoles more than r²SCAN's do, so it probably exaggerates differences between layers. The slab's free faces can set its gap. The melt's height is fixed by an assumed volume for each oxide, which the added thickness mostly repeats.", "note": "This is one small glass. Its step scatters from glass to glass by 0.6 to 1.2 V, depending on the layer, so only the mean of many is a prediction. A state's shares are as the DFT code divides it among the atoms, and another division would give other shares.", "zero_of_the_shifts": "The blank only adds HfO₂ to HfO₂, which should shift nothing, yet its vacuum step lies 0.26 ± 0.05 V from that of the stack with no layer, for an unknown cause. So the zero of these shifts is unsure by about that much, and those from the blank were mostly more negative than the measured ones.", "threshold_shift_of_all_cells_V": {"mean": 0.034, "standard_error": 0.079, "cells": 118, "mean_from_the_stack_with_no_layer": 0.298}, "r2SCAN": {"vacuum_step_hafnia_less_silica_eV": -2.065, "slab_gap_eV": 3.39, "highest_filled_state_shares": {"O": 0.96, "Si": 0.03, "Hf": 0.0, "Sn": 0.0, "Al": 0.01}, "lowest_empty_state_shares": {"O": 0.6, "Si": 0.02, "Hf": 0.08, "Sn": 0.29, "Al": 0.01}, "threshold_shift_V": 0.572, "largest_force_left_eV_per_angstrom": 0.245, "dopants": {"Al": {"effective_coordination_number": 4.1, "oxygen_bond_angstrom": 1.78, "share_of_its_oxygens_on_Si": 0.33, "share_of_its_oxygens_on_Hf": 0.6}, "Sn": {"effective_coordination_number": 4.9, "oxygen_bond_angstrom": 2.015, "share_of_its_oxygens_on_Si": 0.21, "share_of_its_oxygens_on_Hf": 0.74}}, "Si_O_Si_bridges": 43, "oxygens_on_one_Si": 10, "O_O_bonds": 0}, "HSE06_on_that_structure": {"vacuum_step_hafnia_less_silica_eV": -2.195, "slab_gap_eV": 4.547}, "structure_from_the_learned_potentials": {"cell_angstrom": [10.5, 10.5, 29.0], "elements": "O Si Si O O Si Si O O Si O O Si O O O O O Si O O O O O O O O O Si O O Si O O O Si Si O O O Si O O O Si O O Si O O Si Si Si O Si O O O O Si O O Si Si Si O Si Si O O O O Hf Hf O Hf Hf O O O Hf Hf O O O O O O O O O O Hf O O O Hf Hf Hf O O O O O O Hf O Hf O O O O O O O O O Hf Hf Hf O O O Hf O O O Hf O O Hf Hf Hf O O Hf O O Hf O O Hf O Hf Sn O O Al O Al O Al O O Sn O Al Sn O O O O O Sn O O", "tags": "1000101111101001001100001010101011101111000010000101110001101010001001101211121122121222121222211212211122211212112222212111111212112122221111221111111111111111111111", "positions_angstrom": [[10.311, 0.297, 9.809], [2.773, 7.508, 6.151], [5.548, 6.995, 6.955], [3.584, 1.217, 7.896], [2.164, 1.109, 10.154], [3.217, 6.475, 8.661], [9.426, 5.332, 10.531], [1.717, 2.037, 14.866], [4.636, 0.618, 10.338], [4.629, 10.494, 11.856], [8.441, 2.441, 9.236], [2.497, 7.604, 7.751], [6.657, 6.27, 11.06], [8.548, 8.969, 5.993], [0.393, 4.509, 6.73], [0.707, 10.178, 12.141], [6.854, 7.806, 7.467], [10.115, 5.268, 9.093], [3.581, 1.5, 9.508], [3.758, 9.158, 11.862], [9.142, 8.653, 8.564], [6.147, 5.694, 6.194], [2.276, 0.732, 5.764], [8.913, 0.657, 7.53], [0.197, 5.712, 11.428], [10.33, 0.14, 5.386], [0.578, 2.221, 11.815], [8.212, 4.478, 7.437], [0.812, 0.85, 10.977], [4.796, 1.503, 5.614], [4.973, 8.893, 16.089], [2.027, 4.667, 6.683], [3.143, 6.773, 10.241], [8.823, 3.983, 11.227], [3.935, 3.075, 9.784], [0.05, 9.358, 8.984], [5.38, 3.784, 9.66], [3.959, 0.971, 12.993], [6.239, 10.285, 12.161], [1.798, 6.184, 13.587], [6.69, 4.342, 6.894], [7.545, 0.778, 5.27], [4.416, 7.71, 5.999], [2.776, 3.269, 6.274], [7.624, 10.452, 11.342], [5.593, 3.934, 8.036], [2.401, 5.958, 5.716], [9.656, 5.201, 7.545], [9.346, 6.672, 6.934], [6.379, 2.862, 10.568], [8.824, 0.057, 5.998], [3.226, 6.151, 14.263], [10.292, 8.851, 11.789], [0.408, 8.411, 10.303], [1.202, 10.078, 6.091], [2.55, 5.073, 8.172], [4.798, 6.534, 8.315], [10.317, 7.666, 12.93], [5.613, 5.187, 10.402], [6.364, 1.635, 6.027], [8.144, 6.328, 10.388], [6.475, 1.238, 7.609], [7.976, 2.708, 10.766], [3.366, 1.736, 6.381], [7.773, 1.135, 8.592], [0.888, 9.844, 7.682], [0.313, 6.096, 12.981], [8.456, 7.984, 7.259], [6.737, 3.186, 5.782], [1.348, 4.644, 17.665], [7.391, 0.053, 9.734], [1.851, 8.677, 5.498], [2.051, 1.726, 17.075], [4.572, 2.284, 23.304], [8.237, 1.44, 11.724], [7.85, 3.84, 19.542], [1.033, 3.998, 19.525], [2.821, 1.136, 23.728], [3.199, 6.9, 15.74], [10.093, 1.419, 16.821], [2.819, 10.202, 22.201], [6.325, 10.2, 22.199], [6.293, 6.136, 15.639], [4.572, 3.537, 21.722], [10.245, 4.738, 13.727], [6.324, 8.827, 23.669], [9.822, 8.826, 23.681], [8.083, 8.789, 21.718], [6.477, 10.167, 20.157], [2.82, 6.388, 23.73], [8.317, 1.886, 19.443], [4.572, 0.812, 21.914], [9.82, 4.946, 22.205], [8.072, 6.065, 21.91], [6.323, 1.135, 23.727], [4.302, 6.722, 13.157], [7.906, 8.632, 19.354], [4.572, 7.535, 23.301], [9.588, 7.786, 16.737], [1.064, 8.789, 21.718], [8.074, 3.539, 21.721], [10.083, 10.038, 20.041], [1.716, 10.283, 17.657], [2.135, 9.632, 14.571], [1.071, 0.816, 21.912], [2.818, 4.948, 22.208], [4.57, 6.062, 21.915], [2.498, 6.237, 17.787], [6.27, 4.924, 20.071], [6.323, 3.577, 23.676], [2.855, 4.619, 20.075], [8.074, 0.816, 21.909], [9.726, 4.652, 20.026], [3.674, 8.106, 18.11], [1.071, 3.537, 21.725], [2.818, 8.828, 23.669], [6.322, 6.387, 23.728], [8.074, 2.282, 23.303], [6.322, 4.949, 22.204], [5.569, 7.264, 17.199], [4.573, 8.787, 21.718], [6.006, 7.829, 19.211], [2.803, 9.871, 20.091], [2.757, 9.011, 16.255], [3.621, 0.678, 15.975], [0.94, 2.106, 18.946], [1.731, 6.886, 19.483], [8.073, 7.535, 23.3], [9.457, 6.132, 15.768], [9.818, 3.574, 23.679], [8.642, 0.612, 15.638], [1.188, 8.736, 19.366], [1.068, 7.536, 23.302], [3.408, 2.715, 18.049], [9.819, 6.383, 23.73], [9.822, 10.197, 22.203], [9.822, 1.132, 23.73], [1.069, 6.063, 21.914], [4.585, 3.919, 19.253], [5.242, 0.152, 18.163], [6.971, 5.734, 12.574], [0.234, 2.81, 13.626], [2.822, 3.577, 23.68], [1.071, 2.282, 23.307], [7.96, 4.927, 15.871], [4.479, 5.537, 17.929], [8.718, 9.32, 11.74], [4.162, 7.549, 11.445], [6.734, 0.861, 15.925], [2.843, 0.707, 14.27], [7.038, 3.776, 14.605], [5.275, 0.119, 16.406], [8.086, 10.285, 18.14], [3.882, 4.66, 14.498], [5.724, 5.129, 13.912], [5.859, 7.628, 11.017], [6.739, 0.954, 18.898], [4.61, 9.247, 19.571], [9.256, 1.789, 14.229], [9.268, 9.278, 15.544], [7.616, 7.628, 17.452], [6.069, 2.581, 19.073], [9.734, 7.938, 18.816], [9.828, 0.936, 18.7], [8.07, 4.232, 17.648], [1.187, 7.829, 17.087]]}, "structure_after_r2SCAN": {"cell_angstrom": [10.5, 10.5, 29.0], "elements": "O Si Si O O Si Si O O Si O O Si O O O O O Si O O O O O O O O O Si O O Si O O O Si Si O O O Si O O O Si O O Si O O Si Si Si O Si O O O O Si O O Si Si Si O Si Si O O O O Hf Hf O Hf Hf O O O Hf Hf O O O O O O O O O O Hf O O O Hf Hf Hf O O O O O O Hf O Hf O O O O O O O O O Hf Hf Hf O O O Hf O O O Hf O O Hf Hf Hf O O Hf O O Hf O O Hf O Hf Sn O O Al O Al O Al O O Sn O Al Sn O O O O O Sn O O", "tags": "1000101111101001001100001010101011101111000010000101110001101010001001101211121122121222121222211212211122211212112222212111111212112122221111221111111111111111111111", "positions_angstrom": [[10.302, 0.335, 9.737], [2.773, 7.508, 6.151], [5.548, 6.995, 6.955], [3.584, 1.217, 7.896], [2.234, 1.038, 10.12], [3.217, 6.475, 8.661], [9.419, 5.355, 10.543], [1.818, 2.673, 14.406], [4.737, 0.592, 10.194], [4.676, 10.574, 11.742], [8.435, 2.449, 9.24], [2.497, 7.604, 7.751], [6.602, 6.312, 11.043], [8.548, 8.969, 5.993], [0.393, 4.509, 6.73], [0.668, 10.388, 12.073], [6.854, 7.806, 7.467], [10.115, 5.268, 9.093], [3.625, 1.499, 9.478], [3.752, 9.275, 11.836], [9.142, 8.653, 8.564], [6.147, 5.694, 6.194], [2.276, 0.732, 5.764], [8.913, 0.657, 7.53], [0.108, 5.733, 11.598], [10.33, 0.14, 5.386], [0.621, 2.428, 11.495], [8.212, 4.478, 7.437], [0.818, 0.962, 10.842], [4.796, 1.503, 5.614], [5.117, 9.521, 15.631], [2.027, 4.667, 6.683], [3.108, 6.813, 10.229], [8.872, 3.972, 11.262], [3.943, 3.07, 9.803], [0.05, 9.358, 8.984], [5.378, 3.8, 9.661], [4.077, 1.252, 12.7], [6.246, 10.276, 12.129], [1.647, 6.012, 13.735], [6.69, 4.342, 6.894], [7.545, 0.778, 5.27], [4.416, 7.71, 5.999], [2.776, 3.269, 6.274], [7.624, 10.455, 11.317], [5.593, 3.934, 8.036], [2.401, 5.958, 5.716], [9.656, 5.201, 7.545], [9.346, 6.672, 6.934], [6.393, 2.907, 10.579], [8.824, 0.057, 5.998], [3.112, 6.418, 14.285], [10.331, 9.03, 11.749], [0.447, 8.471, 10.315], [1.202, 10.078, 6.091], [2.55, 5.073, 8.172], [4.798, 6.534, 8.315], [10.494, 7.919, 12.931], [5.582, 5.208, 10.4], [6.364, 1.635, 6.027], [8.113, 6.306, 10.391], [6.475, 1.238, 7.609], [7.978, 2.718, 10.766], [3.366, 1.736, 6.381], [7.773, 1.135, 8.592], [0.888, 9.844, 7.682], [0.177, 6.338, 13.128], [8.456, 7.984, 7.259], [6.737, 3.186, 5.782], [1.314, 5.803, 17.467], [7.41, 0.035, 9.714], [1.851, 8.677, 5.498], [2.221, 2.455, 16.663], [4.712, 3.279, 22.887], [8.224, 1.436, 11.702], [8.03, 4.764, 19.105], [1.156, 4.806, 19.134], [2.961, 2.131, 23.311], [3.082, 7.514, 15.503], [10.29, 2.254, 16.378], [2.958, 11.197, 21.784], [6.464, 11.195, 21.782], [6.569, 6.789, 15.404], [4.711, 4.532, 21.305], [9.804, 5.079, 13.824], [6.464, 9.822, 23.252], [9.962, 9.821, 23.263], [8.222, 9.784, 21.3], [6.616, 11.156, 19.731], [2.959, 7.383, 23.312], [8.431, 2.804, 19.031], [4.712, 1.808, 21.496], [9.959, 5.942, 21.788], [8.211, 7.06, 21.492], [6.462, 2.13, 23.31], [4.119, 6.821, 13.055], [8.101, 9.589, 19.01], [4.711, 8.53, 22.884], [9.842, 8.427, 16.561], [1.203, 9.784, 21.3], [8.214, 4.534, 21.303], [10.132, 11.005, 19.639], [1.9, 11.075, 17.311], [2.148, 10.287, 14.32], [1.21, 1.811, 21.495], [2.958, 5.943, 21.79], [4.71, 7.057, 21.497], [2.763, 7.111, 17.802], [6.424, 5.803, 19.656], [6.463, 4.572, 23.258], [2.969, 5.633, 19.58], [8.213, 1.811, 21.492], [9.89, 5.54, 19.657], [3.994, 8.919, 17.717], [1.21, 4.533, 21.308], [2.957, 9.823, 23.252], [6.461, 7.382, 23.311], [8.213, 3.278, 22.886], [6.461, 5.944, 21.787], [5.864, 8.043, 16.876], [4.712, 9.782, 21.3], [6.231, 8.746, 18.914], [3.01, 10.891, 19.675], [2.891, 9.639, 15.918], [3.758, 1.368, 15.58], [1.083, 2.941, 18.514], [2.253, 8.091, 19.422], [8.213, 8.53, 22.883], [9.643, 6.989, 15.315], [9.957, 4.57, 23.262], [8.823, 1.186, 15.351], [1.335, 9.724, 19.039], [1.208, 8.531, 22.885], [3.442, 3.602, 17.688], [9.958, 7.378, 23.312], [9.961, 11.192, 21.786], [9.961, 2.127, 23.313], [1.209, 7.058, 21.496], [4.742, 4.762, 18.873], [5.444, 0.948, 17.654], [6.896, 5.862, 12.583], [0.282, 3.308, 13.189], [2.961, 4.572, 23.263], [1.21, 3.277, 22.89], [8.353, 5.532, 15.365], [4.723, 6.37, 17.615], [8.729, 9.34, 11.726], [4.117, 7.655, 11.386], [6.901, 1.331, 15.301], [2.91, 1.3, 13.935], [7.026, 4.203, 14.774], [5.421, 0.755, 15.895], [8.243, 11.228, 17.66], [3.906, 5.077, 14.808], [5.694, 5.505, 14.064], [5.816, 7.676, 10.953], [6.863, 1.854, 18.406], [4.78, 10.143, 19.157], [9.453, 2.197, 13.827], [9.644, 9.941, 15.405], [7.856, 8.506, 17.162], [6.212, 3.488, 18.51], [9.903, 8.754, 18.66], [9.935, 1.874, 18.264], [8.51, 5.15, 17.266], [1.387, 8.651, 17.031]]}, "run_times": ["melt and quench of 2 cells with the learned potential PET-MAD, 64 runs (166 atoms): 2,218 to 4,771 s each on 4 vCPUs (AMD EPYC, Intel Xeon).", "r²SCAN relaxation, 128 runs (166 atoms): 93 to 1,556 s each on 16 vCPUs (AMD EPYC, Intel Xeon).", "HSE06 single point, 4 runs (166 atoms): 420 to 564 s each on 16 vCPUs (AMD EPYC)."]}